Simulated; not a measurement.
{"formula": "C13H12MnN8", "space_group": "P-1", "property": "relaxed structure and formation energy", "method": {"name": "r²SCAN+rVV10", "program": "dft", "known_error": "On molecular and organic crystals with hydrogen in our tests, none with a Hubbard U, it put 14 formation energies 0.1 eV per atom below their measured enthalpies, and made volumes 5% too small, on average. Its competing phases and elements may have used any of our builds. Put on one zero, their energies agreed within 0.13 meV per atom in nine of ten, but about one magnetic run in fifty ended in another state."}, "notes": ["DFT took every step of the relaxation. No distortion of lower symmetry was looked for, except any that an order of spins or orbitals brings, so the crystal may be unstable against one.", "The hull is built from a list of measured and predicted phases of these elements, in the same method. Most of those were relaxed by a learned potential and then loosely by DFT, which in a few left the potential's cell as it was.", "In our tests the cohesive energies of 22 transition metals missed by 0.4 eV per atom on average, and a compound carries its elements' errors in proportion.", "The formation energy leaves out zero-point energy, which matters with so much hydrogen.", "An organic compound can lie far above the hull and still keep, since its bonds change only over high barriers.", "The groups are judged by their atoms' distances, and leave out bonds to metals.", "A label such as C1 counts that element's sites, in the structure's order.", "Our list of phases has no other structure of this formula, so none was compared.", "r²SCAN makes azides too stable beside N₂. In our tests without dispersion, 11 metal azides all came out below their measured formation enthalpies (Gray and Waddington, 1956, Proc. R. Soc. Lond. A 235, 106), by 0.5 to 1.1 eV for each N₃ group. So an azide can seem stable though the real one would release energy by giving off N₂.", "Its gap is called direct or indirect in the zone of the magnetic cell, which is twice as large as the crystal's primitive cell and folds its bands.", "Without a U, the gap in r²SCAN+rVV10 of a compound with moments on an open d shell can be several times too narrow.", "r²SCAN+rVV10 can choose the wrong magnetic order, or give one to a crystal that really has none."], "caution": "Some of these results are doubtful; see the notes after them.", "structure": {"cell": {"a": 7.169, "b": 9.888, "c": 10.037, "alpha": 99.16, "beta": 89.65, "gamma": 104.86}, "sites": [["Mn", "2i", 0.2184, 0.1215, 0.4778], ["C", "2i", -0.0653, 0.6551, 0.8633], ["C", "2i", 0.045, 0.2454, 0.2247], ["C", "2i", 0.0705, 0.8921, 0.8145], ["C", "2i", 0.0325, 0.6953, 0.9879], ["C", "2i", 0.1758, 0.4064, 0.4157], ["C", "2i", 0.175, 0.9309, 0.9373], ["C", "2i", 0.153, 0.8313, 0.0242], ["C", "2i", 0.2683, 0.4452, 0.5494], ["C", "2i", 0.3071, 0.0766, 0.9748], ["C", "2i", 0.2979, 0.5832, 0.6184], ["C", "2i", 0.3965, 0.374, 0.7274], ["C", "2i", 0.3758, 0.615, 0.7493], ["C", "2i", 0.4251, 0.5084, 0.8044], ["N", "2i", 0.0525, 0.8984, 0.4145], ["N", "2i", 0.1117, 0.8004, 0.3633], ["N", "2i", 0.136, 0.2774, 0.354], ["N", "2i", 0.1671, 0.705, 0.3138], ["N", "2i", 0.3187, 0.3421, 0.6026], ["N", "2i", 0.3791, 0.063, 0.6303], ["N", "2i", 0.4271, 0.0862, 0.33], ["N", "2i", 0.4755, 0.9881, 0.6481], ["H", "2i", 0.1581, 0.451, 0.1647], ["H", "2i", 0.0813, 0.9684, 0.7465], ["H", "2i", 0.0144, 0.6213, 0.0589], ["H", "2i", 0.1385, 0.4911, 0.3728], ["H", "2i", 0.2395, 0.1568, 0.9495], ["H", "2i", 0.2276, 0.8614, 0.1223], ["H", "2i", 0.2601, 0.663, 0.5693], ["H", "2i", 0.3454, 0.0993, 0.0825], ["H", "2i", 0.4404, 0.0856, 0.9193], ["H", "2i", 0.5118, 0.4706, 0.0943], ["H", "2i", 0.4369, 0.2885, 0.7655], ["H", "2i", 0.3983, 0.7211, 0.8056]], "relaxed_in": "r²SCAN+rVV10", "before_relaxation": {"source": "a measured one from the Crystallography Open Database", "space_group": "P-1", "cell": {"a": 7.469, "b": 9.991, "c": 10.361, "alpha": 97.6, "beta": 99.09, "gamma": 101.33}, "sites": [["Mn", "2i", 0.2072, 0.1146, 0.491], ["C", "2i", 0.0011, 0.6591, 0.8504], ["C", "2i", 0.0057, 0.2439, 0.2331], ["C", "2i", 0.0858, 0.8928, 0.8139], ["C", "2i", 0.0999, 0.7, 0.9786], ["C", "2i", 0.1625, 0.3997, 0.425], ["C", "2i", 0.1872, 0.9341, 0.9426], ["C", "2i", 0.191, 0.8361, 0.0244], ["C", "2i", 0.2773, 0.4354, 0.557], ["C", "2i", 0.2865, 0.0841, 0.9903], ["C", "2i", 0.3322, 0.572, 0.6208], ["C", "2i", 0.4345, 0.3614, 0.7327], ["C", "2i", 0.442, 0.6014, 0.7458], ["C", "2i", 0.4926, 0.4949, 0.8025], ["N", "2i", 0.0415, 0.8993, 0.4127], ["N", "2i", 0.094, 0.801, 0.3665], ["N", "2i", 0.1089, 0.2745, 0.3659], ["N", "2i", 0.1421, 0.7059, 0.3227], ["N", "2i", 0.3273, 0.3304, 0.6123], ["N", "2i", 0.3847, 0.0421, 0.6459], ["N", "2i", 0.4012, 0.0994, 0.3557], ["N", "2i", 0.4908, 0.971, 0.6425], ["H", "2i", 0.0605, 0.4328, 0.1797], ["H", "2i", 0.0793, 0.9582, 0.7583], ["H", "2i", 0.1052, 0.6349, 0.0347], ["H", "2i", 0.1274, 0.4697, 0.3828], ["H", "2i", 0.1977, 0.1417, 0.9846], ["H", "2i", 0.2557, 0.862, 0.1114], ["H", "2i", 0.2958, 0.6425, 0.5801], ["H", "2i", 0.3491, 0.0953, 0.0807], ["H", "2i", 0.3759, 0.1104, 0.9359], ["H", "2i", 0.4346, 0.4878, 0.113], ["H", "2i", 0.4718, 0.2901, 0.7713], ["H", "2i", 0.4809, 0.6921, 0.7909]]}}, "values": {"formation_energy_eV_per_atom": 0.043, "energy_above_hull_meV_per_atom": 265, "cohesive_energy_eV_per_atom": 4.96, "band_gap_eV": 0.82, "gap_is_direct": true, "least_direct_gap_eV": 0.82, "density_g_per_cm3": 1.64, "volume_Å3_per_atom": 9.98, "magnetic_order": "antiferromagnetic", "kind_of_order_is_decided_in_this_method": true, "net_moment_μB_per_formula_unit": 0.0, "covalent_groups_of_non_metals_per_formula_unit": {"C13H12N2": 1, "N3": 2}, "dimensions_of_bonding": 1, "is_polar": false, "nearest_neighbours_Å": {"C–H": 1.08, "N–N": 1.16, "C–N": 1.29, "C–C": 1.39, "Mn–N": 2.15}, "neighbours": {"Mn": "6 N at 2.15 to 2.31 Å [1 more N at 2.89 Å]", "C1, C3, C4, C7, C10, C12 and C13": "1 H at 1.08 Å and 2 C at 1.39 to 1.40 Å (C–C–C 118 to 121°)", "C2 and C8": "2 C at 1.39 to 1.45 Å and 1 N at 1.35 to 1.41 Å", "C5 and C11": "1 H at 1.08 to 1.09 Å, 1 N at 1.29 to 1.33 Å and 1 C at 1.39 to 1.45 Å (N–C–C 121 to 122°)", "C6": "3 C (1 at 1.39, 1 at 1.40 and 1 at 1.50 Å)", "C9": "3 H at 1.09 Å and 1 C at 1.50 Å", "N1": "1 N at 1.20 Å and 2 Mn at 2.20 and 2.21 Å", "N2 and N8": "2 N at 1.16 to 1.20 Å (178 to 179° apart)", "N3 and N5": "2 C at 1.29 to 1.41 Å (118 to 119° apart) and 1 Mn at 2.28 to 2.31 Å", "N4": "1 N at 1.16 Å", "N6 and N7": "1 N at 1.17 to 1.18 Å and 1 Mn at 2.15 to 2.16 Å (N–N–Mn 117 to 144°)", "H1, H2, H3, H4, H5, H6, H7, H8, H9, H10, H11 and H12": "1 C at 1.08 to 1.09 Å"}, "shortest_distances_of_other_pairs_Å": {"Mn–Mn": 3.5}, "lowest_mixture_of_other_formulas": [{"formula": "C3H6N6", "space_group": "P2_1/c", "share_of_atoms": 0.331, "formation_energy_eV_per_atom": -0.23}, {"formula": "C", "share_of_atoms": 0.316}, {"formula": "NH3", "space_group": "P2_13", "share_of_atoms": 0.294, "formation_energy_eV_per_atom": -0.365, "structure_is_from": "the Materials Project"}, {"formula": "MnN", "space_group": "Fm-3m", "share_of_atoms": 0.059, "formation_energy_eV_per_atom": -0.664, "structure_is_from": "the Materials Project"}], "energy_above_that_mixture_meV_per_atom": 265}, "measured": ["Measured at an unlisted temperature: a = 7.469 Å, b = 9.991 Å, c = 10.361 Å, α = 97.60°, β = 99.09° and γ = 101.33° (Inorganic Chemistry, 2003; COD 4313700). The relaxed volume is 8.1% smaller. In the measured cell, the relaxed fractional coordinates put the farthest atom 0.76 Å from its measured place."], "notes_on_the_results": {"notes": ["The crystal's relaxation moved far from the starting structure.", "Its volume ends 8% smaller than in the measured structure from which it began. The calculation leaves out thermal and zero-point expansion.", "Through its 6 N, Mn shares an edge with 1 Mn. That count leaves out C.", "The strongest bonds, judged by their lengths, form chains, and the shortest contact between those is H–H at 2.09 Å. Between atoms other than H it is C–N at 3.16 Å.", "Started from a learned potential's guess instead, DFT ends with 56 of the 68 atoms over 0.15 Å from the places that are given, by up to 0.82 Å for H, in a cell that is strained by up to 6%. That is 8 meV higher for all 68 atoms together, though on another k-mesh.", "The formation energy is relative to antiferromagnetic δ-Mn (lower in r²SCAN+rVV10 than its usual form), graphite, N₂ molecules and H₂ molecules."]}, "run_times": {"relaxation_and_ground_state": ["The learned potential PET-OMat, first guess at the structure, which DFT may not use (68 atoms): 68 s on 4 vCPUs (Intel Xeon).", "r²SCAN+rVV10 single point, 57 runs (spin-polarised): from 18 s (68 atoms, 12 k-points) to 91 s (136 atoms, 36 k-points, light settings) on 16 vCPUs, summing to 38 min.", "r²SCAN+rVV10 relaxation, 14 runs (spin-polarised): from 34 s (68 atoms, 36 k-points, 2 steps) to 8.6 min (68 atoms, 60 k-points, 27 steps) on 16 vCPUs (AMD EPYC), summing to 34 min.", "r²SCAN+rVV10 single point with band energies, 2 runs (136 atoms, 36 k-points, spin-polarised): 5.1 min (bands at 68 k-points) and 5.4 min (bands at 97 k-points) on 16 vCPUs (AMD EPYC).", "Together these used 22 vCPU-hours."]}}